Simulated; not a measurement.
{"formula": "Ba2BiAmO6", "space_group": "C2/m", "property": "electric field gradients and quadrupole couplings", "method": {"name": "r²SCAN", "program": "dft", "known_error": "In our tests on 74 crystals, none a known magnet or with a U, 83 quadrupole couplings lay typically 10% from the measured ones, but small ones can be far off, and in four salts with nearly degenerate d orbitals Fe's Mössbauer splittings were mostly 1.6 to 3 times too large."}, "notes": ["The gradients are for atoms at rest. Vzz is the tensor's principal value of largest size. A coupling is the size of eQVzz/h, for the isotope's tabulated quadrupole moment Q (Stone, IAEA, INDC(NDS)-0833, 2021, and for Bi arXiv:2503.19488). A site's number counts its element's sites in the structure's order. The gradients are calculated with harder PAW data than usual, which can change the gradients at elements other than Bi by about a tenth.", "Spin–orbit coupling is left out, which can move the gradients at and beside Bi and Am. In our tests it moved some heavy elements' by next to nothing, and Bi's in Bi₂Se₃ by over half.", "The gradients are those of the magnetic state, whose order, uneven filling of the orbitals or slight distortion can give a site a gradient or an asymmetry that the structure's symmetry forbids. Where it makes a site's atoms differ, the largest is given. An NQR line leaves out the hyperfine field of that order, which would split it.", "The remaining notes are on the crystal's structure and ground state.", "Nearly all the compounds of Am from which the hull is built are copies of like elements' compounds, so a missing competing phase is likelier than usual.", "A partly filled 5f shell has several states in r²SCAN, and a calculation can end in one that is up to 0.1 eV per atom above the lowest, with another gap and another ranking of the magnetic orders. An order of the 5f electrons can distort a crystal far more here than it really does: in our tests it strained a cubic one by 3.5%. In our tests against measurement, r²SCAN bound trivalent americium too weakly, by about 0.8 eV for each Am atom, and tetravalent by 0.4. So it can make americium divalent where it really isn't.", "The ground state's moments on americium are the spins alone, without the orbital moments that spin–orbit coupling brings. In trivalent americium, the usual kind, the orbital moment cancels the spin, so americium may really have no moment.", "r²SCAN puts the filled 5f levels of americium too high and the empty ones too low, so the real gap may be much wider than r²SCAN's, as it was by 1.5 to 2 eV in our tests of three dioxides.", "r²SCAN can choose the wrong magnetic order, or give one to a crystal that really has none."], "values": {"sites": {"Ba": {"Vzz_1e21_V_per_m2": -6.62, "asymmetry": 0.65, "isotope": "137Ba", "quadrupole_coupling_size_MHz": 37.8, "highest_NQR_line_MHz": 20.2}, "Bi": {"Vzz_1e21_V_per_m2": -2.95, "asymmetry": 0.02, "Vzz_axis": "at 52° to its shortest bond (to O)", "isotope": "209Bi", "quadrupole_coupling_size_MHz": 30.1, "highest_NQR_line_MHz": 5.01}, "Am": {"Vzz_1e21_V_per_m2": null}, "O1": {"Vzz_1e21_V_per_m2": 5.84, "asymmetry": 0.16, "isotope": "17O", "quadrupole_coupling_size_MHz": 3.61, "highest_NQR_line_MHz": 1.08}, "O2": {"Vzz_1e21_V_per_m2": 5.66, "asymmetry": 0.01, "isotope": "17O", "quadrupole_coupling_size_MHz": 3.5, "highest_NQR_line_MHz": 1.05}}}, "structure": {"cell": {"a": 10.697, "b": 6.17, "c": 6.234, "beta": 125.48}, "sites": [["Ba", "4i", 0.2498, 0, 0.7423], ["Bi", "2a", 0, 0, 0], ["Am", "2d", 0, 0.5, 0.5], ["O", "4i", 0.2593, 0, 0.1848], ["O", "8j", 0.0418, 0.2573, 0.3011]], "relaxed_in": "r²SCAN", "starting_structure": "a guess, made by putting other elements into another crystal's structure, with its cell estimated from like compounds, by learned potentials and a fit to DFT's volumes"}, "ground_state": {"method": "r²SCAN", "program": "dft", "energy_above_hull_meV_per_atom": 0, "magnetic_order": "antiferromagnetic"}, "notes_on_the_results": {"notes": ["In 10²¹ V/m², Vzz comes out as −7.34 (asymmetry 0.62) at Am. That isn't given as a value, since the f shell may be partly filled, and this calculation can't be relied on for which of its orbitals are filled.", "By Löwdin's projections, Bi's p orbital along the axis of Vzz holds 0.54 electrons, and the two across it 0.54 each on average. These counts move charge from anions to cations, so they compare only between sites with like neighbours, and to about 0.03 electron. In our tests an imbalance of under 0.2 electron followed the gradient poorly.", "The remaining notes are on the crystal's structure and ground state.", "The crystal's relaxation began in space group R-3 with 10 atoms in the primitive cell, and didn't keep that symmetry."]}, "run_times": {"this_property": ["r²SCAN single point with electric field gradients (20 atoms, 108 k-points, spin-polarised, 800 eV cutoff): 2.3 min on 16 vCPUs (Intel Xeon).", "r²SCAN single point (20 atoms, 108 k-points, spin-polarised): 83 s on 16 vCPUs (Intel Xeon).", "Together these used 59 vCPU-minutes."]}}